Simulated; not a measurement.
{"formula": "Y4Ti2Nb2O15", "space_group": "Imm2", "property": "relaxed structure and formation energy", "method": {"name": "r²SCAN", "program": "dft", "known_error": "On oxides and halides in our tests, it missed measured formation enthalpies by 0.07 eV per atom and volumes by 1% on average. Its competing phases and elements may have used any of our builds. Put on one zero, their energies agreed within 0.13 meV per atom in nine of ten, but about one magnetic run in fifty ended in another state."}, "notes": ["A learned potential took the relaxation's first steps, and DFT finished it. No distortion of lower symmetry was looked for, except any that an order of spins or orbitals brings, so the crystal may be unstable against one.", "The hull is built from a list of measured and predicted phases of these elements, in the same method. Most of those were relaxed by a learned potential and then loosely by DFT, which in a few left the potential's cell as it was.", "In our tests the cohesive energies of 22 transition metals missed by 0.4 eV per atom on average, and a compound carries its elements' errors in proportion.", "A label such as Y1 counts that element's sites, in the structure's order.", "The formation energy is relative to hcp Y (ferromagnetic in r²SCAN, unlike the real metal; the moments lower that metal by about 40 meV per Y atom), ω-Ti (lower in r²SCAN than its usual form), bcc Nb and O₂ molecules.", "Our list of phases has no other structure of this formula, so none was compared.", "The relaxed crystal is itself among the listed phases, one from the Materials Project.", "In a wide-gap oxide of Ti, V, Nb, Ta, Mo or W, the gap in r²SCAN is typically 0 to 15% below the measured edge of absorption, by our tests."], "structure": {"cell": {"a": 7.14, "b": 7.277, "c": 10.229}, "sites": [["Y", "4c", 0.2483, 0, 0], ["Y", "4d", 0, 0.2446, 0.2443], ["Ti", "4c", 0.2346, 0, 0.5086], ["Nb", "4d", 0, 0.2377, 0.7444], ["O", "2a", 0, 0, 0.1256], ["O", "2a", 0, 0, 0.4001], ["O", "2a", 0, 0, 0.6341], ["O", "2a", 0, 0, 0.8606], ["O", "2b", 0, 0.5, 0.0658], ["O", "2b", 0, 0.5, 0.3688], ["O", "2b", 0, 0.5, 0.6688], ["O", "8e", 0.2024, 0.3008, 0.8626], ["O", "8e", 0.2293, 0.2295, 0.6117]], "relaxed_in": "r²SCAN", "before_relaxation": {"source": "a calculated one from the Alexandria database", "space_group": "Imm2", "cell": {"a": 7.2, "b": 7.375, "c": 10.356}, "sites": [["Y", "4c", 0.2485, 0, 0], ["Y", "4d", 0, 0.2432, 0.2451], ["Ti", "4c", 0.2347, 0, 0.5086], ["Nb", "4d", 0, 0.2379, 0.7443], ["O", "2a", 0, 0, 0.126], ["O", "2a", 0, 0, 0.4002], ["O", "2a", 0, 0, 0.634], ["O", "2a", 0, 0, 0.8613], ["O", "2b", 0, 0.5, 0.0615], ["O", "2b", 0, 0.5, 0.3675], ["O", "2b", 0, 0.5, 0.6664], ["O", "8e", 0.204, 0.3016, 0.8608], ["O", "8e", 0.2308, 0.2291, 0.6097]]}}, "values": {"formation_energy_eV_per_atom": -3.488, "energy_above_hull_meV_per_atom": 66, "cohesive_energy_eV_per_atom": 7.02, "band_gap_eV": 3.1, "gap_is_direct": false, "least_direct_gap_eV": 3.18, "density_g_per_cm3": 5.48, "volume_Å3_per_atom": 11.55, "magnetic_order": "none", "dimensions_of_bonding": 3, "is_polar": true, "nearest_neighbours_Å": {"Nb–O": 1.94, "Ti–O": 1.98, "Y–O": 2.15}, "neighbours": {"Y1 and Y2": "8 O at 2.15 to 2.62 Å [distorted YO₈ cube]", "Ti": "7 O at 1.98 to 2.13 Å", "Nb": "7 O at 1.94 to 2.13 Å", "O1": "4 Y (2 at 2.15 and 2 at 2.19 Å)", "O2": "2 Ti at 2.01 Å (113° apart) and 2 Y at 2.39 Å", "O3": "2 Nb at 2.07 Å and 2 Ti at 2.11 Å", "O4 and O7": "2 Nb at 2.06 to 2.10 Å and 2 Y at 2.28 to 2.49 Å", "O5": "2 Ti at 1.98 Å (146° apart) and 2 Y at 2.61 Å", "O6": "4 Y (2 at 2.24 and 2 at 2.25 Å)", "O8 and O9": "1 Nb at 1.94 to 2.13 Å, 1 Ti at 1.98 to 2.13 Å and 2 Y at 2.28 to 2.62 Å"}, "shortest_distances_of_other_pairs_Å": {"Ti–Ti": 3.35, "Ti–Nb": 3.41, "Nb–Nb": 3.46, "Y–Y": 3.54, "Y–Nb": 3.57, "Y–Ti": 3.59}, "lowest_mixture_of_other_formulas": [{"formula": "YNbO4", "space_group": "C2/c", "share_of_atoms": 0.522, "formation_energy_eV_per_atom": -3.463, "structure_is_from": "the Materials Project"}, {"formula": "Y2Ti2O7", "space_group": "P2_1", "share_of_atoms": 0.478, "formation_energy_eV_per_atom": -3.655, "structure_is_by_analogy": true}], "energy_above_that_mixture_meV_per_atom": 66}, "notes_on_the_results": {"notes": ["Through its 8 O, Y1 shares edges with 6 Y, 2 Ti and 4 Nb. Through its 8 O, Y2 shares edges with 6 Y, 4 Ti and 2 Nb. Through its 7 O, Ti shares edges with 6 Y, 1 Ti and 2 Nb, and corners with 1 Ti and 2 Nb. Through its 7 O, Nb shares edges with 6 Y, 2 Ti and 1 Nb, and corners with 2 Ti and 1 Nb.", "The Y₂Ti₂O₇ in the mixture lies 9 meV per atom below a measured form, which is in space group Fd-3m (COD 4030878).", "No moments survive from a start with parallel spins.", "The band gap is indirect, from the zone-boundary point k = (0.5, 0.5, 0) to Γ. The least direct gap lies at Γ. Here k is in the reciprocal axes of the conventional cell."]}, "run_times": {"relaxation_and_ground_state": ["The learned potential PET-MAD, first guess at the structure, which DFT may not use (23 atoms): 14 s on 4 vCPUs (AMD EPYC).", "r²SCAN single point, 2 runs (23 atoms): 24 s (48 k-points, spin-polarised) and 30 s (144 k-points) on 4 vCPUs (AMD EPYC).", "r²SCAN relaxation (23 atoms, 48 k-points, 7 steps): 13 s on 16 vCPUs (AMD EPYC).", "r²SCAN single point with band energies (23 atoms, 48 k-points, bands at 55 k-points): 13 s on 16 vCPUs (AMD EPYC).", "r²SCAN single point with band energies (23 atoms, 48 k-points, bands at 9 k-points): 19 s on 4 vCPUs (AMD EPYC).", "Together these used 13 vCPU-minutes."]}}